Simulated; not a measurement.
{"formula": "CaO", "space_group": "P6_3/mmc", "property": "phonon spectrum", "method": {"name": "harmonic phonons by finite displacements in r²SCAN", "program": "The DFT code for the forces and phonopy 4.13 for the interpolation, with our own scripts for the force constants and sums", "known_error": "In our tests of r²SCAN on insulators without moments, the highest optical frequency at Γ, without any longitudinal shift, was typically 1.3% from the measured one (91 crystals) and the entropy at 298 K 1.2% (62), with nine in ten within about 6 and 4%, but one soft polar mode was 30% too low."}, "notes": ["The force constants are from frozen waves at 4 distinct wavevectors, on a superlattice that is at least 6 Å across.", "The LO–TO splitting is from Born charges and ε∞ found by perturbation theory with r²SCAN.", "On a superlattice under 10 Å across the displacements may be off by 5% or more, since it has few of the long waves on which they rest.", "The sums over the modes are given whether or not the crystal survives to each temperature, and leave out anharmonicity and thermal expansion.", "An instability between the calculated wavevectors could be missed, as could a weak one to a uniform strain.", "The Debye temperature is that of a Debye spectrum with the same mean frequency, and can lie far from the usual one, which rests on the sound waves.", "The dispersion's lines are in the reciprocal axes of the conventional cell, and run from Γ up to the wave that doubles the primitive cell. A point with * is interpolated, which is least sure for the lowest branches, and can make a real mode imaginary. At ζ = 0 the longitudinal modes have their shift for that direction. On a superlattice under 10 Å across, a low mode with * can be off by half or more, as one was in our test of HfVGe. Only the lowest and the highest modes are listed, and … stands for the rest.", "The remaining notes are on the crystal's structure and ground state.", "The gap in r²SCAN is typically 20 to 30% too narrow, by our tests."], "values": {"has_imaginary_modes": false, "highest_frequency_cm-1": 571, "optical_frequencies_at_gamma_cm-1": [30, 30, 31, 31, 57, 57, 63, 63, 64, 64, 81, 81, 103, 103, 118, 118, 125, 125, 125, 128, 140, 140, 151, 151, 164, 164, 167, 167, 178, 178, 178, 178, 182, 182, 183, 191, 241, 245, 265, 265, 266, 266, 266, 266, 267, 267, 268, 268, 269, 269, 283, 289, 294, 294, 295, 295, 296, 296, 298, 298, 299, 301, 301, 302, 302, 309, 309, 310, 310, 311, 311, 312, 312, 336, 339, 367, 368, 380, 503, 507, 510, 518, 525, 530, 543, 547, 551, 553, 564, 565, 569, 570, 571], "frequencies_at_zone_boundary_cm-1": {"A": [15, 15, 15, 15, 32, 32, 45, 45, 45, 45, 73, 73, 73, 73, 96, 96, 109, 109, 109, 109, 133, 133, 133, 133, 157, 157, 157, 157, 157, 157, 173, 173, 173, 173, 181, 181, 181, 181, 216, 216, 265, 265, 265, 265, 267, 267, 267, 267, 269, 269, 269, 269, 269, 269, 294, 294, 294, 294, 297, 297, 297, 297, 302, 302, 302, 302, 309, 309, 309, 309, 312, 312, 312, 312, 317, 317, 354, 354, 377, 377, 504, 504, 514, 514, 528, 528, 545, 545, 552, 552, 564, 564, 569, 569, 571, 571], "M": [180, 181, 184, 188, 188, 188, 188, 190, 190, 191, 193, 193, 194, 194, 195, 195, 196, 197, 198, 198, 198, 198, 208, 213, 214, 215, 219, 222, 225, 226, 228, 229, 291, 292, 292, 292, 293, 293, 293, 293, 293, 293, 294, 296, 298, 298, 298, 298, 299, 299, 299, 299, 301, 302, 303, 303, 311, 315, 319, 319, 319, 319, 319, 326, 328, 328, 331, 332, 337, 346, 354, 361, 364, 367, 386, 386, 386, 389, 391, 398, 399, 399, 404, 405, 406, 407, 416, 430, 431, 450, 453, 466, 470, 478, 480, 483], "L": [180, 180, 186, 186, 188, 188, 189, 189, 191, 191, 193, 193, 195, 195, 195, 195, 196, 196, 198, 198, 198, 198, 210, 210, 215, 215, 220, 220, 226, 226, 229, 229, 291, 291, 292, 292, 293, 293, 293, 293, 293, 293, 295, 295, 298, 298, 298, 298, 298, 298, 299, 299, 302, 302, 303, 303, 313, 313, 319, 319, 319, 319, 323, 323, 328, 328, 332, 332, 341, 341, 358, 358, 366, 366, 386, 386, 387, 387, 395, 395, 399, 399, 405, 405, 407, 407, 421, 421, 441, 441, 460, 460, 474, 474, 482, 482]}, "dispersion_cm-1": {"(ζ, 0, 0)": {"ζ = 0": [0, 0, 0, 30, 30, 31, 31, 57, 57, 63, 63, 64, 64, 81, 81, 103, 103, 118, 118, 125, 125, 125, 128, 140, 140, 151, 151, "…", 564, 565, 569, 570, 571], "ζ = 1/4*": [112, 119, 122, 124, 126, 127, 135, 136, 140, 145, 146, 148, 160, 161, 165, "…", 497, 500, 512, 515, 520], "ζ = 1/2": [180, 181, 184, 188, 188, 188, 189, 190, 190, 191, 193, 193, 194, 194, 195, 195, 196, "…", 466, 470, 478, 480, 483]}, "(ζ, ζ, 0)": {"ζ = 0": [0, 0, 0, 30, 30, 31, 31, 57, 57, 63, 63, 64, 64, 81, 81, 103, 103, 118, 118, 125, 125, 125, 128, 140, 140, 151, 151, "…", 564, 565, 569, 570, 571], "ζ = 1/3*": [179, 179, 181, 181, 184, 184, 193, 193, 196, 196, 203, 205, 213, 213, 218, 219, 253, 253, 254, 255, 255, 256, "…", 398, 409, 409, 409, 409, 411, 411], "ζ = 1/2": [180, 181, 184, 188, 188, 188, 188, 190, 190, 191, 193, 193, 194, 194, 195, 195, "…", 466, 470, 478, 480, 483]}, "(0, 0, ζ)": {"ζ = 0": [0, 0, 0, 30, 30, 31, 31, 57, 57, 63, 63, 64, 64, 81, 81, 103, 103, 118, 118, 125, 125, 125, 128, 140, 140, 151, 151, "…", 564, 569, 570, 571, 571], "ζ = 1/4*": [8, 8, 16, 23, 23, 38, 38, 48, 52, 52, 67, 67, 78, 78, 80, 105, 105, 111, 114, 114, 128, 128, 138, 138, 142, "…", 564, 569, 569, 571, 571], "ζ = 1/2": [15, 15, 15, 15, 32, 32, 45, 45, 45, 45, 73, 73, 73, 73, 96, 96, 109, 109, 109, 109, 133, 133, 133, 133, 157, 157, 157, 157, 157, 157, 173, 173, 173, 173, 181, 181, 181, 181, 216, 216, 265, 265, 265, 265, 267, 267, 267, 267, 269, 269, 269, 269, "…", 545, 545, 552, 552, 564, 564, 569, 569, 571, 571]}}, "density_of_states": {"bin_width_cm-1": 40, "percent_of_modes": [0, 1, 2, 4, 13, 11, 8, 27, 13, 6, 6, 5, 3, 1, 0]}, "mean_frequency_cm-1": 295, "mean_frequency_by_element_cm-1": {"Ca": 241, "O": 348}, "debye_temperature_of_the_mean_frequency_K": 565, "widest_gap_cm-1": 0, "zero_point_energy_meV_per_atom": 54.8, "vibrational_free_energy_meV_per_atom": {"50 K": 55, "100 K": 54, "200 K": 46, "298 K": 29, "600 K": -60, "1000 K": -236}, "vibrational_entropy_J_per_K_mol_atoms": {"50 K": 0.5, "100 K": 3.4, "200 K": 12.2, "298 K": 19.9, "600 K": 35.7, "1000 K": 48.1}, "isochoric_heat_capacity_J_per_K_mol_atoms": {"50 K": 1.5, "100 K": 7.9, "200 K": 17.3, "298 K": 20.9, "600 K": 23.8, "1000 K": 24.5}, "isochoric_specific_heat_at_298_K_J_per_g_K": 0.746, "mean_on_site_force_constant_N_per_m": {"Ca": 152, "O": 121}, "rms_displacement_along_one_axis_at_298_K_Å": {"Ca": 0.071, "O": 0.078}, "rms_displacement_along_one_axis_at_0_K_Å": {"Ca": 0.044, "O": 0.057}, "rms_displacement_by_axis_at_298_K_Å": {"Ca": {"c": 0.072, "perpendicular to c": 0.07}, "O": {"c": 0.076, "perpendicular to c": 0.079}}}, "measured": ["Measured on CaO (lime, Fm-3m): Debye temperature 654 K (polycrystal, 298 K, from elastic constants, 98% dense).", "Measured on CaO (rock salt, Fm-3m): Debye temperature 674.4 K (298 K, from elastic constants, Hill average, pulse ultrasonics).", "Measured on CaO (rock salt, Fm-3m): Debye temperature 674.9 K (298 K, from elastic constants, Hill average, pulse ultrasonics).", "Measured on CaO (lime, Fm-3m): heat capacity 42.8 J/(mol K) (298 K).", "Measured on CaO (Fm-3m): heat capacity 42 J/(mol K) (single crystal, 298 K).", "Measured on CaO (Fm-3m): highest zone-centre phonon 295 cm⁻¹ (infrared dielectric response).", "Measured on CaO (Fm-3m): highest zone-centre phonon 311 cm⁻¹.", "Measured on CaO (Fm-3m): standard entropy 39.75 J/(mol K).", "Measured on CaO (lime, Fm-3m): standard entropy 38.2 J/(mol K)."], "structure": {"cell": {"a": 3.358, "c": 45.159}, "sites": [["Ca", "2a", 0, 0, 0], ["Ca", "2c", "1/3", "2/3", 0.25], ["Ca", "4e", 0, 0, 0.1256], ["Ca", "4f", "1/3", "2/3", 0.0628], ["Ca", "4f", "1/3", "2/3", 0.6872], ["O", "4e", 0, 0, 0.218], ["O", "4f", "1/3", "2/3", 0.1564], ["O", "4f", "1/3", "2/3", 0.5308], ["O", "4f", "1/3", "2/3", 0.5948]], "relaxed_in": "r²SCAN", "starting_structure": "a guess, made by putting other elements into another crystal's structure, and relaxing or resizing it with learned potentials"}, "ground_state": {"method": "r²SCAN", "program": "dft", "energy_above_hull_meV_per_atom": 54, "magnetic_order": "none"}, "notes_on_the_results": {"notes": ["The optical frequencies at Γ are without the shift of the longitudinal modes, which takes none above the highest.", "The zone's boundary is listed only where a wave doubles the cell. The softest mode there has 71% of its kinetic energy on Ca and 29% on O, and moves the atoms mostly perpendicular to c.", "The spectrum has no gap wider than 6 cm⁻¹.", "The remaining notes are on the crystal's structure and ground state.", "The crystal's relaxation began in space group Cmcm with 32 atoms in the primitive cell, and ended within 0.03 Å of the higher symmetry of space group P6_3/mmc.", "The crystal lies 54 meV per atom above another structure of this formula, a measured one (COD 9006712) in space group Fm-3m."]}, "run_times": {"this_property": ["r²SCAN single point (32 atoms, 96 k-points): 31 s on 4 vCPUs (AMD EPYC).", "r²SCAN single point, 62 runs: from 21 s (32 atoms, 96 k-points) to 80 s (64 atoms, 48 k-points) on 16 vCPUs (AMD EPYC), summing to 55 min.", "r²SCAN DFPT permittivity and Born charges with their ground state (32 atoms, 49 k-points, further k-points of its own for the field's response): 55 s on 16 vCPUs (AMD EPYC).", "phonopy, phonon spectrum and thermal properties from given force constants (32 atoms): 3 s on 4 vCPUs (AMD EPYC).", "phonopy, phonon density of states from given force constants (32 atoms): 2 s on 4 vCPUs (AMD EPYC).", "phonopy, phonon dispersion from given force constants (32 atoms): 1 s on 4 vCPUs (AMD EPYC).", "Together these used 15 vCPU-hours."]}}